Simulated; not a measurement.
{"what": "Modifying a surface, as before an etch: added N, on bare Ag(100)", "coverage": "12 N atoms in the cell, which is 9.0 per nm², or 3/4 for each (1×1) cell of the unreconstructed face", "series": "The coverage changes, through 1, 4, 8, 12, 16 and 24 in the cell.", "method": "Plane-wave PAW DFT in our DFT code, with a smooth cutoff centred on 570 eV, a Γ-centred 3×3 mesh, a dipole correction, and Gaussian smearing of 0.2 eV, extrapolated to zero. Slabs and gases were relaxed in r²SCAN+rVV10. RPBE and rev-vdW-DF2 are single points on the r²SCAN+rVV10 structures and lattice, and of those only rev-vdW-DF2 has dispersion. The cell keeps the untreated lattice, so a modified layer can be strained. Energies have no zero-point, thermal or spin–orbit terms, and none is a barrier. Each slab's energy had a search for lower electronic states, spin-polarised ones included. Each gas is the lowest of a few shapes, in each functional's own lowest spin, which needn't be the measured ground state.", "starting_surface": "Ag₈₀, over 132.9 Å². The slab was cut from the bulk crystal, with 5 atomic layers. The lowest 2 are held at the bulk's places.", "search": "Basin hopping with short anneals, on the learned potentials PET-MAD-XS and PET-MAD-S (1.6), which have no spin, tried 13,619 structures, with the added atoms on the surface, in its bonds and beneath it. From the lowest, 200 more were tried on another learned potential. In at least one round the lowest there didn't count, as part of its layer had come off or stood too high. The lowest structures on like materials, at a lower coverage (repeated at other sites) and with other added elements were also tried here, first on a learned potential. The surface's own atoms could move, but none was added or lost. A structure didn't count if a molecule had come off, if two like added atoms had bonded, if one lay among the held atoms, or if it stood over 6 Å above the starting top. DFT calculated 17 of them and relaxed 5, with PET-MAD-S choosing the optimiser's steps. DFT ranked them without spin, apart from the few that had a search for lower states. The lowest in this cell needn't be the real surface's form, nor one that it can reach.", "known_errors": "This kind's check against measurements passed for structures, and missed for energies and levels. In r²SCAN+rVV10, 25 bond lengths of adatoms on metals, Si and Ge were off by a mean 1.3% (0.03 Å), and the commonest site was right in all 30 layers, though for I on Ni(100) the lowest structure was a rebuilt one, and not the measured overlayer. It overbound H, O, Cl and I on metals by a mean 12% of the bond to the free atom (0.41 eV in 14 cases, against a mark of 8%), and by 28% in the four with a halogen. On those 14, rev-vdW-DF2 erred by 12% and RPBE by 5%. They take the lowest calculated coverage, which can be below the measured one. In r²SCAN+rVV10, eight changes of a work function, ionisation energy or electron affinity were off by a mean 38% (0.51 eV, against a mark of 25%), and 11 of 12 measured signs were right. The largest error was 87% (2.6 eV), for O on diamond, where the search found a rebuilt layer that the real surface needn't have. Against nine measured enthalpies of reactions among main-group gases, the bare electronic energies were off by a mean 2% (0.16 eV) in r²SCAN+rVV10, 8% in RPBE, 5% in rev-vdW-DF2 and 2% in HSE06. Against four of tungsten's fluorides, which also lack spin–orbit coupling, r²SCAN+rVV10 overbound by a mean 7% (0.9 eV). Removal energies haven't been checked against measurements, and aren't etch rates. They can jump by several eV between coverages, with how well the hole heals. Of about 1,600 whose remaining atoms another calculation also reached, a fifth were over 10% lower with the rest in its lowest known form. RPBE's removal energies can be far below the others'. In one test each on Si, TiN and HfO₂, relaxing the slabs in RPBE at its own volume raised them by 1, 5 and 19% (up to 0.65 eV), which closed under a fifth of that difference. A second search, twice as hard and from another seed, ended over 0.05 eV a cell above or below the first in 3 of 78 plain overlayers, and in 33 of 76 rebuilt layers. Those 33 differed by a median 3% of the mean reaction energy (0.04 eV), and four by over 10%. On the same structures and one k-point, VASP differed from our DFT code by a mean 0.7% in both 173 reaction energies (0.01 eV) and 100 removal energies (0.03 eV). Lower structures can still have been missed. A rebuilt layer's shift of levels depends on the structure that its search ended in, which all the methods share. In 76 such layers a second search moved it by a mean 22% (0.24 eV) in r²SCAN+rVV10, and by up to 2 eV, with a change of sign. It moved 78 plain overlayers' shifts by a mean 4%, and seven of those by 0.05 to 0.5 eV.", "doubts": ["Some of these results are doubtful; see the notes after them."], "lowest_structure_in_r²SCAN+rVV10": "Back bonds broken in the cell: 0. Added atoms that lie beneath a neighbour: 4.", "reaction_energies_eV (negative is downhill)": [{"reaction": "1/2 N₂(g) → N(surface)", "mean_from_the_starting_surface": {"r²SCAN+rVV10": 2.13, "RPBE": 2.75, "rev-vdW-DF2": 2.23}, "methods_on_its_sign": "they agree", "mean_from_8_to_12_in_the_cell": {"r²SCAN+rVV10": 2.73, "RPBE": 3.29, "rev-vdW-DF2": 2.8}}, {"reaction": "N(g) → N(surface)", "mean_from_the_starting_surface": {"r²SCAN+rVV10": -2.66, "RPBE": -2.31, "rev-vdW-DF2": -2.93}, "methods_on_its_sign": "they agree"}, {"reaction": "NH₃(g) → N(surface) + 3/2 H₂(g)", "mean_from_the_starting_surface": {"r²SCAN+rVV10": 3.13, "RPBE": 3.55, "rev-vdW-DF2": 3.07}, "methods_on_its_sign": "they agree"}], "taking_off_an_atom": {"about": "The energy to take one atom of the surface into the gas, alone or with ligands from within 5 Å. PET-MAD-S ranked up to 12 unlike atoms that have enough within that reach, mostly with only their own and the nearest others, and DFT relaxed what the easiest of those left behind. That had no further search, so each value is an upper bound on its reaction's energy in this cell. A lone atom was taken from a modified site. Bonds and moves are net changes, since a like atom can drop into the hole. Only these products were tried.", "from_this_surface": [{"leaves_as": "Ag(g)", "its_unpaired_electrons_in_r²SCAN+rVV10": 1, "energy_eV": {"r²SCAN+rVV10": 3.68, "RPBE": 2.12, "rev-vdW-DF2": 3.1}, "methods_on_the_sign": "they agree", "bonds_cut": {"Ag–Ag": 8, "Ag–N": 2}, "net_bonds_gained_by_the_rest": {"Ag–N": 1}, "atoms_tried": 1, "largest_move_of_the_rest_Å": 0.51}], "from_the_starting_surface": [{"leaves_as": "Ag(g)", "its_unpaired_electrons_in_r²SCAN+rVV10": 1, "energy_eV": {"r²SCAN+rVV10": 3.69, "RPBE": 2.36, "rev-vdW-DF2": 3.23}, "methods_on_the_sign": "they agree", "bonds_cut": {"Ag–Ag": 8}, "atoms_tried": 1, "largest_move_of_the_rest_Å": 0.04}]}, "the_modified_layer": {"about": "All in r²SCAN+rVV10, as means over each group. For the surface's own atoms, two numbers are the values before and after the modification. Bonds are judged by distance. A back bond joins two of the starting surface's atoms, other than H and terminal groups, and counts as broken once it's 25% longer or another atom has gone into it. ICOHP (more negative for a stronger covalent bond, and not a bond energy) and the bond order ICOBI come from our DFT code's own, still provisional projection, and compare only between bonds of the same elements. Bader's charges are left out where their basins are in doubt. Löwdin's depend on the projection, and show only trends.", "added_atoms": [{"atoms": "6 N, bonded to 5 Ag", "height_over_those_Å": 0.47, "Bader_charge_e": -1.07, "Löwdin_charge_e": -1.18, "N–Ag": {"length_Å": 2.08, "range_Å": [2.04, 2.31], "ICOHP_eV": -2.64, "ICOBI": 0.37}}, {"atoms": "4 N, bonded to 6 Ag, with at least one of those over 0.6 Å above it", "height_over_those_Å": 0.08, "Bader_charge_e": -1.05, "Löwdin_charge_e": -1.21, "N–Ag": {"length_Å": 2.159, "range_Å": [2.08, 2.29], "ICOHP_eV": -2.0, "ICOBI": 0.27}}, {"atoms": "2 N, bonded to 4 Ag", "height_over_those_Å": 0.37, "Bader_charge_e": -1.02, "Löwdin_charge_e": -1.14, "N–Ag": {"length_Å": 2.044, "ICOHP_eV": -2.87, "ICOBI": 0.41}}], "lowest_and_highest_added_atom_over_the_starting_top_Å": [-3.83, 0.83], "mean_distance_to_the_nearest_like_added_atom_Å": {"N": 4.11}, "the_surface's_atoms": [{"atoms": "14 Ag, bonded to 1 N of the added atoms", "rise_Å": 0.09, "Bader_charge_e": [0.01, 0.15], "change_of_Löwdin_charge_e": 0.15, "back_bonds_an_atom": {"before": 12.0, "kept": 12.0}, "kept_back_bonds": {"to": "Ag", "length_Å": [2.883, 2.948], "ICOHP_eV": [-0.6, -0.51], "ICOBI": [0.085, 0.075]}}, {"atoms": "24 Ag, bonded to 2 N of the added atoms", "rise_Å": 0.38, "Bader_charge_e": [-0.01, 0.4], "change_of_Löwdin_charge_e": 0.45, "back_bonds_an_atom": {"before": 9.3, "kept": 9.3}, "kept_back_bonds": {"to": "Ag", "length_Å": [2.874, 2.956], "ICOHP_eV": [-0.63, -0.35], "ICOBI": [0.096, 0.047]}}], "broken_back_bonds_in_the_cell": 0}, "levels_eV": {"work_function_before_and_after": {"r²SCAN+rVV10": [4.28, 4.57], "RPBE": [4.05, 4.28], "rev-vdW-DF2": [4.53, 4.77]}, "its_change": {"r²SCAN+rVV10": 0.29, "RPBE": 0.23, "rev-vdW-DF2": 0.24}}, "other_structures": {"others_that_r²SCAN+rVV10_relaxed_to_within_0.01_to_0.2_eV_a_cell": 2, "some_with_other_sites_or_bonds (which needn't be the next lowest)": [{"r²SCAN+rVV10_energy_above_this_one_eV_a_cell": 4.14, "added_atoms": "10 N bonded to 5 Ag; 2 N bonded to 4 Ag. Broken bonds of the surface's own: 0."}]}, "structure": {"about": "Relaxed in r²SCAN+rVV10, in Cartesian Å, and without its 16 deepest atoms.", "cell": [[11.53, 0.0, 0.0], [0.0, 11.53, 0.0], [0.0, 0.0, 28.0]], "added": ["N 8.65 8.66 10.96", "N 8.65 2.87 10.96", "N 2.88 2.87 10.63", "N 2.88 8.66 10.63", "N 5.79 11.53 10.62", "N 11.51 0.00 10.62", "N 5.79 5.77 10.55", "N 11.51 5.77 10.55", "N 2.88 2.82 6.32", "N 2.88 8.71 6.32", "N 11.47 5.77 6.30", "N 5.83 5.77 6.30"], "others": ["Ag 7.23 1.45 10.60", "Ag 10.07 10.08 10.60", "Ag 10.07 1.45 10.60", "Ag 7.23 10.08 10.60", "Ag 7.23 4.30 10.58", "Ag 10.06 4.30 10.58", "Ag 7.23 7.23 10.58", "Ag 10.06 7.23 10.58", "Ag 1.43 7.21 10.56", "Ag 4.33 4.32 10.56", "Ag 1.43 4.32 10.56", "Ag 4.33 7.21 10.56", "Ag 1.43 1.43 10.54", "Ag 4.34 10.10 10.54", "Ag 4.34 1.43 10.54", "Ag 1.43 10.10 10.54", "Ag 2.88 8.67 8.45", "Ag 2.88 2.86 8.45", "Ag 5.80 5.77 8.42", "Ag 11.50 5.77 8.42", "Ag 2.88 5.77 8.41", "Ag 8.65 0.00 8.39", "Ag 11.47 2.84 8.38", "Ag 5.82 2.84 8.38", "Ag 5.82 8.69 8.38", "Ag 11.47 8.69 8.38", "Ag 8.65 2.86 8.37", "Ag 8.65 8.67 8.37", "Ag 8.65 5.77 8.33", "Ag 5.80 0.00 8.31", "Ag 11.49 0.00 8.31", "Ag 2.88 0.00 8.29", "Ag 4.35 4.30 6.26", "Ag 1.42 4.30 6.26", "Ag 4.35 7.23 6.26", "Ag 1.42 7.23 6.26", "Ag 7.27 1.38 6.20", "Ag 10.03 1.38 6.20", "Ag 7.27 10.15 6.20", "Ag 10.03 10.15 6.20", "Ag 9.99 7.39 6.20", "Ag 7.30 7.39 6.20", "Ag 9.99 4.14 6.20", "Ag 7.30 4.14 6.20", "Ag 1.26 10.18 6.18", "Ag 4.51 10.18 6.18", "Ag 1.26 1.35 6.18", "Ag 4.51 1.35 6.18", "Ag 2.88 2.88 4.04", "Ag 2.88 5.77 4.04", "Ag 2.88 8.65 4.04", "Ag 2.88 0.00 4.04", "Ag 5.77 2.88 4.04", "Ag 5.77 5.77 4.04", "Ag 5.77 8.65 4.04", "Ag 5.77 0.00 4.04", "Ag 8.65 2.88 4.04", "Ag 8.65 5.77 4.04", "Ag 8.65 8.65 4.04", "Ag 8.65 0.00 4.04", "Ag 0.00 2.88 4.04", "Ag 0.00 5.77 4.04", "Ag 0.00 8.65 4.04", "Ag 0.00 0.00 4.04"]}, "notes_on_the_results": {"doubts": ["An added atom is bonded to a held one, so the slab is thin for this layer."]}, "run_times": ["r²SCAN+rVV10 relaxation of the starting surface in our DFT code, with other functionals' single points (80 atoms): 1,541 s on 16 vCPUs (AMD EPYC).", "r²SCAN+rVV10 relaxations of a gas in our DFT code, with other functionals' single points, 5 runs (1 to 4 atoms): 29 to 352 s each on 8 vCPUs (AMD EPYC, Intel Xeon).", "relaxations with the treatment undone, on the learned potential PET-MAD-S (1.6): 24 s on 32 vCPUs (Intel Xeon Platinum 8259CL).", "r²SCAN+rVV10 relaxations of the surfaces that products leave behind, in our DFT code, with other functionals' single points, 2 runs (79 to 91 atoms): 731 to 2,356 s each on 32 vCPUs (AMD EPYC, AMD EPYC 9755).", "basin hopping on the learned potentials PET-MAD-XS and PET-MAD-S (1.6), 2 runs (92 atoms): 1,354 to 2,060 s each on 16 vCPUs (AMD EPYC).", "random changes to structures, with no calculation: 7 s on 4 vCPUs (AMD EPYC).", "relaxations with a learned potential, and not DFT, 5 runs (92 atoms): 1 to 23 s each on one shared H100.", "r²SCAN+rVV10 relaxations of a coverage's candidates in our DFT code, with other functionals' single points (92 atoms): 6,278 s on 32 vCPUs (AMD EPYC 9755)."]}